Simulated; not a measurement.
{"formula": "RhSbS3", "space_group": "Pnma", "property": "point defect", "of": {"defect": "Te on Sb's site"}, "method": {"name": "DD-RSH-CAM supercell at one k-point, with the atoms held where r²SCAN left them after a search in PBEsol, and corrected for its size", "program": "VASP 6.6.1, with our DFT code for the band gap and the permittivities, our DFT code for the step to the valence-band top, and pydefect 0.10.1 for the correction", "known_error": "Seventeen donors' levels were 0.19 eV from measured ones on average, but the six deeper than 0.1 eV were 0.4 off and the worst 1.7. Any check of this hybrid's levels against measurement, here or in the notes, used r²SCAN's step from the supercell's highest filled level to the valence-band top. None was repeated with the hybrid's own step, which is used here. That step is calculated in our DFT code, and is taken to be the same in VASP."}, "notes": ["Charges from +1 to −1 were calculated, in a supercell of 60 atoms whose images lie 9.5 Å apart. There, at one mean-value k-point, away from Γ, VASP relaxed eleven defect structures with PBEsol, and then, with r²SCAN, the best at each charge that the defect held. A relaxation stops, often at its first step in the second functional, once it is predicted to gain under 4 meV more in the first or 8 meV in the second, and that gain is counted. One that runs out of steps may have up to 50 meV left. The size correction (after Kumagai and Oba) uses a static permittivity of 17 to 46 by axis.", "Only the nearest neighbours are listed, so longer bonds may be left out."], "caution": "The crystal's structure or ground state is in some doubt; see the notes after the results.", "structure": {"cell": {"a": 8.754, "b": 3.666, "c": 12.498}, "sites": [["Rh", "4c", 0.1637, 0.25, 0.048], ["Sb", "4c", 0.0108, 0.25, 0.6697], ["S", "4c", 0.1745, 0.25, 0.4948], ["S", "4c", 0.2989, 0.25, 0.2109], ["S", "4c", 0.4952, 0.25, 0.6014]], "relaxed_in": "r²SCAN", "starting_structure": "a calculated one from the Alexandria database"}, "values": {"host_band_gap_eV": 1.17, "stable_charges": [1, -1], "further_charges_may_be_stable": true, "transition_levels": [{"charges": "+1/-1", "above_valence_band_eV": 0.62, "below_conduction_band_eV": 0.56}]}, "ground_state": {"method": "r²SCAN", "program": "our DFT code", "energy_above_hull_meV_per_atom": 12, "magnetic_order": "none"}, "notes_on_the_results": {"notes": ["VASP then ran DD-RSH-CAM on three of the defect's structures and on the perfect cell, with the atoms held. Those are the states that were stable in r²SCAN or might become so, and the hybrid hasn't tested any other charge. The valence-band top is the perfect cell's highest level, moved by DD-RSH-CAM's own step from its k-point to the true top, and the gap of 1.2 eV is DD-RSH-CAM's by our DFT code. These values leave out spin–orbit coupling, which hardly changes the ground state's gap. The step from the perfect cell's highest filled level to the valence-band top is 0.37 eV, by two DD-RSH-CAM runs in our DFT code on r²SCAN's structures: the perfect supercell at its one k-point, and the crystal's own cell on a k-mesh. Having only one k-point shifts that level, usually downwards through the exact exchange, and counting the step from it cancels that error. DD-RSH-CAM's share of exact exchange falls from 100% at short range to 7% at long range, which is the inverse of the crystal's electronic permittivity, and is half way between at 0.4 Å. Where a band edge is made of d levels whose shell isn't full, DD-RSH-CAM's gap can be far too wide: by 1 to 3 eV in the monoxides from MnO to NiO (Liu et al., 2020, J. Phys.: Condens. Matter 32, 015502). In our tests it is 0.7 eV too wide in TiO₂, whose shell is empty, and in LiCoO₂, whose cobalt has no moment, it is 6.5 eV where HSE06 gives 4.2.", "As the Fermi level rises through the gap, the defect's charge goes from +1 to −1. (+1/−1) lies 0.62 eV above the valence-band top and 0.56 eV below the conduction-band bottom. It takes more than one electron at once, but there the charge 0 lies 0.04 eV higher, so near that a negative U isn't shown.", "Counting from the valence-band top, the study from r²SCAN's energies, in HSE06's gap of 1.2 eV, has (+1/−1) at 0.67 eV. That puts (+1/−1) 0.57 eV below HSE06's conduction-band bottom.", "At a charge of +1, it has 4 S at 2.50 to 2.79 Å, where Sb had 4 S at 2.53 to 2.86 Å. At a charge of −1, it has 5 S at 2.61 to 3.13 Å, where Sb had 5 S at 2.53 to 3.20 Å.", "The remaining notes are on the crystal's structure and ground state.", "Without spin–orbit coupling, a narrow gap in r²SCAN of a compound of Sb, Te, Hg or Tl can be too wide as well as too narrow."]}, "run_times": {"this_property": ["Our DFT code, r²SCAN DFPT permittivity and Born charges with their ground state (20 atoms, 60 k-points, further k-points of its own for the field's response): 56 s on 16 vCPUs (AMD EPYC).", "Our DFT code, RPA@r²SCAN dielectric matrix at one q-point with its ground state (20 atoms, 3 k-points, 1,673 empty bands, 150 eV screening cutoff): 49 s on 16 vCPUs (AMD EPYC).", "Our DFT code, DD-RSH-CAM single point, 2 runs (20 atoms, 48 k-points): 1.8 to 3.0 min each on 32 vCPUs (Intel Xeon).", "Our DFT code, DD-RSH-CAM's screened stand-in single point with band energies (20 atoms, 48 k-points, bands at 6 k-points): 5.5 min on 32 vCPUs (Intel Xeon).", "Our DFT code, r²SCAN single point (20 atoms, 30 k-points): 11 s on 4 vCPUs (Intel Xeon).", "Our DFT code, HSE06 single point with band energies (20 atoms, 48 k-points, bands at 6 k-points): 90 s on 32 vCPUs (AMD EPYC).", "Our DFT code, HSE06 single point (20 atoms, 48 k-points): 70 s on 32 vCPUs (AMD EPYC).", "Our DFT code, r²SCAN single point with band energies (20 atoms, 48 k-points, bands at 4 k-points): 37 s on 4 vCPUs (Intel Xeon).", "Our DFT code, r²SCAN DFPT Γ-point phonons, permittivity and Born charges with their ground state (20 atoms, 60 k-points, further k-points of its own for the field's response): 1.9 min on 16 vCPUs (AMD EPYC).", "pydefect, finite-size charge corrections, 12 runs: 2 to 3 s each on 4 vCPUs, summing to 25 s.", "Our DFT code, DD-RSH-CAM single point of the perfect supercell for the step to the valence-band top (60 atoms, 1 k-point): 25 s on 16 vCPUs (Intel Xeon).", "Our DFT code, DD-RSH-CAM single point with band edges for the step to the valence-band top (20 atoms, 42 k-points): 34 s on 16 vCPUs (Intel Xeon).", "Its runs, timed or not, include those on the perfect crystal, and the semilocal search for the defect's structures."]}}